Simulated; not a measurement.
{"formula": "MgCo3C", "space_group": "Pm-3m", "property": "altermagnetism and spin splitting", "method": {"name": "r²SCAN", "program": "dft", "known_error": "Its classing of a given order agreed with a second analysis for all 137 antiferromagnets in our tests, so it is as sure as the calculated order and structure."}, "notes": ["The remaining notes are on the crystal's structure and ground state.", "r²SCAN puts the magnetic metals Cr, Fe and Co too low in energy beside many of their compounds, so one that has been made can seem unstable, most of all where that element is among its competing phases.", "r²SCAN can give a metal moments that are too large, or that the real one lacks, and can choose the wrong order."], "caution": "The crystal's structure or ground state is in some doubt; see the notes after the results.", "values": {"is_altermagnet": false, "largest_spin_moment_within_a_sphere_μB": 1.23}, "structure": {"cell": {"a": 3.767}, "sites": [["Mg", "1a", 0, 0, 0], ["Co", "3c", 0, 0.5, 0.5], ["C", "1b", 0.5, 0.5, 0.5]], "relaxed_in": "r²SCAN", "starting_structure": "a calculated one from the Materials Project"}, "ground_state": {"method": "r²SCAN", "program": "dft", "energy_above_hull_meV_per_atom": 53, "magnetic_order": "antiferromagnetic"}, "notes_on_the_results": {"notes": ["In the calculated order, spins are parallel out to 2.66 Å, and opposed in 1/3 of the Co–Co pairs at 3.77 Å and in all at 4.61 Å. The real crystal's pattern can be another.", "It isn't an altermagnet, since a translation takes one spin's atoms to the other's, which makes the two spins' bands the same at every k-point. None of the orders that were searched is one.", "The remaining notes are on the crystal's structure and ground state.", "In its magnetic order, a distortion strains the crystal by up to 1.4%, which is averaged out in the structure that is given."]}}